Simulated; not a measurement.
{"formula": "V4Fe4Ir5", "space_group": "I4/m", "property": "plasma frequency and Fermi velocity", "method": {"name": "r²SCAN", "program": "The DFT code and BoltzTraP2 26.3.1", "known_error": "In our tests on 28 metals, its plasma frequencies missed the measured ones by 13% in the median and were mostly too high, most of all in the magnets Fe and FeSn, at 1.7 and 2.6 times the measured."}, "notes": ["BoltzTraP2 interpolated the bands from 1311 irreducible k-points. The sums over the Fermi surface are at 300 K, without spin–orbit coupling. The plasma frequency is Drude's, unscreened. All electrons are taken to have one mean free path λ, which isn't calculated. Correlations that make electrons heavier are left out.", "These are the figures of the magnetic order that is given, and can change much with that order.", "The remaining notes are on the crystal's structure and ground state.", "r²SCAN puts the magnetic metals Cr, Fe and Co too low in energy beside many of their compounds, so one that has been made can seem unstable, most of all where that element is among its competing phases.", "r²SCAN can give a metal moments that are too large, or that the real one lacks, and can choose the wrong order."], "values": {"plasma_frequency_eV": 2.75, "rms_fermi_velocity_1e5_m_per_s": 2.16, "resistivity_times_mean_free_path_1e-16_ohm_m2": 15.8, "lowest_plasma_frequency_eV": 2.1, "highest_plasma_frequency_eV": 3.71, "resistivity_times_mean_free_path_along_best_axis_1e-16_ohm_m2": 9.01, "resistivity_times_mean_free_path_along_worst_axis_1e-16_ohm_m2": 25.3, "spin_polarisation_of_current_percent": -24}, "structure": {"cell": {"a": 9.575, "c": 3.799}, "sites": [["V", "8h", 0.1356, 0.2358, 0], ["Fe", "8h", 0.083, 0.6092, 0], ["Ir", "2a", 0, 0, 0], ["Ir", "8h", 0.3039, 0.4435, 0]], "relaxed_in": "r²SCAN", "starting_structure": "a calculated one from the Alexandria database"}, "ground_state": {"method": "r²SCAN", "program": "dft", "energy_above_hull_meV_per_atom": 115, "magnetic_order": "ferrimagnetic"}, "notes_on_the_results": {"notes": ["The plasma frequency is 2.10 eV in the ab plane and 3.71 along c, with a root mean square of 2.75.", "The resistivity times λ is 25.3 × 10⁻¹⁶ Ω m² in the ab plane and 9.01 along c, with a harmonic mean of 15.8.", "The mean plasma frequency is 1.69 eV for the majority spin and 2.16 eV for the minority spin, which add in squares. In these sums the two spins have 0.33 and 0.50 states per eV and atom, with root-mean-square velocities of 2.11 and 2.20 × 10⁵ m/s. With one relaxation time, the current's spin polarisation is 24%, in favour of the minority spin.", "The remaining notes are on the crystal's structure and ground state.", "The search of magnetic orders also led to another form, with space group C2/m and 13.40 Å³ per atom, which is 4 meV per atom lower."]}, "run_times": {"this_property": ["r²SCAN single point with band energies, 11 runs (13 atoms, 648 k-points, spin-polarised): from 19 s (bands at 181 k-points) to 86 s (bands at 320 k-points) on 16 vCPUs, summing to 9.7 min.", "BoltzTraP2, band interpolation and Boltzmann transport, 4 runs (13 atoms, 22 bands): from 4 s (96 irreducible k-points) to 11 s (1,311 irreducible k-points) on 4 vCPUs (AMD EPYC), summing to 24 s.", "Together these used 2.6 vCPU-hours."]}}